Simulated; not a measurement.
{"formula": "Na2S4O6·2H2O", "space_group": "C2", "property": "band gap under pressure", "method": {"name": "r²SCAN, from cells of slightly less and more volume with the shape and atoms relaxed, at 0 K", "program": "dft", "known_error": "In our tests of r²SCAN on nine mostly stiff crystals without moments, the gap's dE/d ln V was on average 1.0 eV from the measured one and its dE/dP 7 meV per GPa, though a soft crystal's error per GPa can be many times that."}, "notes": ["The remaining notes are on the crystal's structure and ground state.", "The gap in r²SCAN is typically 20 to 30% too narrow, by our tests."], "values": {"gap_slope_with_pressure_meV_per_GPa": -168, "gap_slope_with_log_volume_eV": 2.75, "least_direct_gap_slope_with_log_volume_eV": 2.74, "hydrostatic_bulk_modulus_GPa": 16.4}, "structure": {"cell": {"a": 14.514, "b": 6.331, "c": 5.42, "beta": 105.7}, "sites": [["Na", "4c", 0.2278, 0, 0.4784], ["H", "4c", 0.086, 0.6464, 0.258], ["H", "4c", 0.0975, 0.6559, 0.5519], ["S", "4c", 0.0234, 0.085, 0.8414], ["S", "4c", 0.1343, 0.3193, 0.9168], ["O", "4c", 0.0892, 0.5271, 0.8836], ["O", "4c", 0.1245, 0.7058, 0.4171], ["O", "4c", 0.1813, 0.2672, 0.7183], ["O", "4c", 0.193, 0.2801, 0.1767]], "relaxed_in": "r²SCAN", "starting_structure": "a calculated one from the Materials Project"}, "ground_state": {"method": "r²SCAN", "program": "dft", "energy_above_hull_meV_per_atom": 40, "band_gap_eV": 3.99, "magnetic_order": "none"}, "notes_on_the_results": {"notes": ["With 2% less and more volume (steps of 0.02 in ln V), and the shape and atoms relaxed, the pressure changes by +0.36 and −0.30 GPa, which is a bulk modulus of 16.4 GPa. Each 1% of volume changes a by 0.65%, b by 0.24% and c by −0.01%, and the angles too.", "The r²SCAN gap changes by −53 meV when squeezed and by +57 meV when stretched, so dE/d ln V is 2.75 eV and dE/dP is −167.7 meV per GPa.", "The gap stays direct, so the least direct gap has nearly the same slope."]}, "run_times": {"this_property": ["r²SCAN relaxation in a fixed cell, 7 runs (18 atoms, 160 k-points): from 23 s (4 steps) to 37 s (8 steps) on 16 vCPUs (AMD EPYC), summing to 3.3 min.", "r²SCAN single point with band energies, 3 runs (18 atoms, 48 k-points): from 9 s (bands at 57 k-points) to 12 s (bands at 61 k-points) on 16 vCPUs (AMD EPYC), summing to 32 s.", "Together these used 62 vCPU-minutes."]}}